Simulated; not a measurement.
{"formula": "AgFeV2O7", "space_group": "P-1", "property": "refractive index and optical absorption", "method": {"name": "r²SCAN+U by independent particles, moved to HSE06's gap, without excitons, local fields, phonons or spin–orbit coupling", "program": "dft", "known_error": "We have no test on magnets, and in our tests on 54 other crystals with direct gaps over 1.2 eV, it missed the refractive index measured below the gap by 3% on average."}, "notes": ["In a magnet one shift for all transitions is crude, and those within an ion's own shell, which colour many such crystals, are missing.", "The onsets share the error of HSE06's gap. In our tests on 44 magnetic insulators of 3d metals, HSE06 missed the measured gap, mostly an edge of absorption, by 0.7 eV on average, and was usually too wide.", "The remaining notes are on the crystal's structure and ground state.", "In our tests on oxides, the gap in r²SCAN with a U missed measured ones by 0.5 eV on average, and was about as often too wide as too narrow.", "r²SCAN+U can choose the wrong magnetic order, or give one to a crystal that really has none."], "structure": {"cell": {"a": 5.617, "b": 7.456, "c": 7.65, "alpha": 64.89, "beta": 89.55, "gamma": 78.83}, "sites": [["Ag", "2i", 0.1682, 0.3363, 0.4601], ["Fe", "2i", 0.1756, 0.3182, 0.9756], ["V", "2i", 0.2975, 0.7817, 0.2467], ["V", "2i", 0.3053, 0.7767, 0.7127], ["O", "2i", 0.08, 0.6544, 0.2271], ["O", "2i", 0.1018, 0.635, 0.8605], ["O", "2i", 0.2087, 0.0156, 0.6609], ["O", "2i", 0.2238, 0.0241, 0.0899], ["O", "2i", 0.3215, 0.7516, 0.4894], ["O", "2i", 0.4114, 0.3013, 0.1749], ["O", "2i", 0.4287, 0.329, 0.794]], "relaxed_in": "r²SCAN+U (U = 2.5 eV on Fe and 1 eV on V)", "starting_structure": "a measured one from the Crystallography Open Database"}, "values": {"refractive_index_at_long_wavelengths": 2.24, "electronic_permittivity": 5.0, "refractive_index_at_589_nm": 2.36, "refractive_index_at_589_nm_by_polarisation": {"at 7° from c": 2.26, "at 6° from a": 2.36, "perpendicular to the ac plane": 2.46}, "birefringence_at_long_wavelengths": 0.187, "birefringence_at_589_nm": 0.202, "abbe_number": null, "onset_of_direct_absorption_at_1_per_μm_eV": 2.79, "onset_above_band_gap_eV": 0.09, "onset_of_direct_absorption_at_10_per_μm_eV": 3.66, "direct_absorption_at_589_nm_per_μm": 0, "efficiency_of_an_ideal_solar_cell_0.5_μm_thick_by_direct_absorption_percent": 7.4}, "ground_state": {"method": "r²SCAN+U", "program": "dft", "energy_above_hull_meV_per_atom": 0, "magnetic_order": "antiferromagnetic"}, "notes_on_the_results": {"notes": ["Every transition is moved up by 1.01 eV, which makes the least direct gap 2.71 eV, as in HSE06. That is also its band gap.", "The transition across r²SCAN+U's least direct gap is weak: its Kane energy 2|p|²/m is 0.03 eV, as a mean over polarisations. The first transition at that point whose mean Kane energy is 1 eV or more lies 2.66 eV higher.", "Some polarisation reaches 1 per μm at 2.72 eV, and at 2.88 eV all of them do, a spread of 0.16 eV. The first polarisation lies at 29° from b and the last at 42° from a, 89° apart.", "Up to 10 eV, the mean ε₂, smoothed, has peaks of 1.1 at 3.1 eV, 6.2 at 5.7 eV and 3.9 at 9.6 eV.", "The mean index rises by 0.1307 from 656 to 486 nm, for an Abbe number of 10.4, which doesn't count, since the crystal absorbs at or near those wavelengths.", "Sunlight (AM1.5G) offers 3.9 mA/cm² above the band gap of 2.71 eV, of which a film 500 nm thick on a mirror, with no reflection at its front, absorbs 3.3. With only the radiative loss of a perfect absorber with that gap, a film's efficiency would be 7.4%."]}, "run_times": {"this_property": ["HSE06 single point with band energies (44 atoms, 18 k-points, bands at 3 k-points, spin-polarised): 1.9 min on 32 vCPUs (AMD EPYC).", "r²SCAN+U single point with independent-particle optics, 2 runs (44 atoms, 70 k-points, spin-polarised): 1.9 min (1 k-point for the optics, 121 empty bands) and 51 min (185 empty bands) on 16 vCPUs (AMD EPYC).", "Together these used 15 vCPU-hours."]}}